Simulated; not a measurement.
{"material": "LaSe on AlGaN₂(000-1)", "family": "contacts to nitride semiconductors", "design": {"semiconductor": "AlGaN2", "face": "(000-1)", "contact": "LaSe"}, "name": "LaSe on AlGaN₂(000-1)", "semiconductor": "AlGaN2", "semiconductor_face": "(000-1)", "contact": "LaSe", "contact_structure": "relaxed from COD 1539378", "contact_space_group": "Fm-3m", "spin": "none, so any magnetic order is left out", "terminating_element": null, "segregated_element": null, "method": "Periodic cells of alternating semiconductor and contact, each with two interfaces and its own orientation of the contact, which takes the strain. The learned potential PET-MAD chose each cell's endings and arrangement. Our DFT code then relaxed all but the semiconductor's middle in r²SCAN (PAW, 480 eV). A barrier joins r²SCAN's Fermi level to the bulk's HSE06 band edges through the electrostatic potential in that middle, with spin–orbit coupling in the valence edge. It is the named face's, and the interface energy is the mean of that face's and the opposite one's. The interface energy is against the bulk semiconductor and the strained contact, whose strain energy is the learned potential's, at the chemical potentials given, which are in the middle of any range that is left free, and against the pure element for any added atoms. That with no reservoir has each cell at the potentials that favour it least, of those that the two crystals allow with the difference between the two mixed elements held as given. A relaxation has settled once its forces are under 0.12 eV/Å and the next step promises under 0.03 eV, or once they are under 0.35 eV/Å and two steps have gained under 0.03 eV.", "check_against_measurements": {"summary": "This method failed its comparison with measurements on such contacts. Against published electron barriers of 13 contacts on GaN and AlN, it was 1.16 eV off (root mean square), though studies of n-type and p-type layers differ by more than that among themselves. Within one study, the difference between two contacts was 1.00 eV off, which is worse than the 0.42 eV of predicting none. AlGaN₂, BN, most compounds and interface energies are unchecked. That comparison came before the search was made to favour stoichiometric faces, and a rerun of most of its cases was still worse than predicting none. The calculated gaps of GaN and AlN are 3.15 and 5.61 eV, against a measured 3.43 (Liu et al., MRS Proceedings) and 6.02 (Physical Review B 82, 075208, 2010). So these values are this method's, and aren't known to be a real contact's.", "properties": {}}, "notes": ["across this face the ordered alloy is a stack of pure planes, and each face is tried with only three of its four endings, so which parent compound's layer the contact meets, and a surplus of up to a plane, needn't be a preference", "on this polar face the barrier is rough, as the potential's slope in the semiconductor's middle is followed in a straight line to the face", "every interface is clean and at 0 K; the search lets the outer 3 to 4 Å of each crystal mix, which for a reactive metal can take up most or all of the contact, as that may be only 11 Å thick", "the search is short and can miss the lowest arrangement, and the barriers have no image lowering or band bending", "the k-mesh is shifted to leave out the zone's centre, so states at a band's very edge aren't sampled; a negative barrier means that the Fermi level lies in the band, and its size is rough", "VASP supplied the band edges' small steps from the k-mesh to the true extrema, and the spin–orbit shift", "the two mixed elements' chemical potentials differ as the energies of formation of AlN and GaN do, or as nearly as the contact allows", "in choosing the cells, any more or less N than a stoichiometric face has was priced at whichever end of the semiconductor's range of chemical potentials favours it least", "AlGaN₂ is an ordered crystal, which stands for the alloy with equal parts", "the search could add or remove outer atoms, so the element that meets the contact needn't be the one that usually ends this face"], "electron_barrier_eV": 2.53, "hole_barrier_eV": 1.66, "hse06_band_gap_eV": 4.18, "interface_energy_J_per_m2": 1.12, "interface_energy_with_no_reservoir_J_per_m2": 2.67, "values_are": "means over the cells", "cells_without_a_result": 0, "barrier_standard_error_eV": 0.19, "barrier_standard_error_is": "from the 0.27 eV by which such a contact's cells usually scatter", "chemical_potentials_against_the_elements_eV": {"Al": -2.6, "Ga": -0.65, "N": -0.65, "La": -2.26, "Se": -2.26}, "cells": [{"contact_face": "(111)", "contact_strains_percent": [-3.6, -3.6], "area_angstrom2": 60.0, "formula": "Al27Ga28La16N59Se12", "electron_barrier_eV": 2.54, "hole_barrier_eV": 1.64, "interface_energy_J_per_m2": 1.06, "rough_electron_barrier_at_the_opposite_face_eV": 0.12, "depth_of_the_deepest_atom_whose_bonding_differs_from_the_bulks_angstrom": 5.2, "k_mesh": [4, 4, 1], "largest_force_eV_per_angstrom": 0.092, "relaxation_settled": true, "thickest_mixed_layer_angstrom": 0.0, "contact_atoms": 28, "contact_atoms_over_3.6_angstrom_from_the_semiconductors": 19, "structure_from_the_learned_potential": {"lattice_angstrom": [[6.291, 5.448, 0.0], [-7.864, 2.724, 0.0], [-5.753, -0.434, 34.692]], "species": ["Se", "Se", "Se", "Se", "La", "La", "La", "La", "N", "N", "N", "N", "Ga", "Ga", "Ga", "N", "N", "N", "N", "N", "N", "Ga", "Ga", "Ga", "Ga", "Al", "Al", "Al", "Al", "Al", "Al", "Al", "N", "N", "N", "N", "N", "N", "N", "Ga", "Ga", "Ga", "Ga", "Ga", "Ga", "Ga", "N", "N", "N", "N", "N", "N", "N", "Al", "Al", "Al", "Al", "Al", "Al", "Al", "N", "N", "N", "N", "N", "N", "N", "Ga", "Ga", "Ga", "Ga", "Ga", "Ga", "Ga", "N", "N", "N", "N", "N", "N", "N", "Al", "Al", "Al", "Al", "Al", "Al", "Al", "N", "N", "N", "N", "N", "N", "N", "Ga", "Ga", "Ga", "Ga", "Ga", "Ga", "Ga", "N", "N", "N", "N", "N", "N", "N", "Al", "Al", "Al", "Al", "Al", "Al", "N", "N", "N", "N", "N", "N", "N", "La", "La", "La", "La", "Se", "Se", "Se", "Se", "La", "La", "La", "La", "Se", "Se", "Se", "Se", "La", "La", "La", "La"], "cartesian_positions_angstrom": [[-0.567, 4.044, -13.057], [-3.631, 1.326, -12.963], [-4.425, 5.473, -12.89], [-7.695, 2.693, -12.842], [1.74, 4.564, -10.826], [-5.205, 3.091, -10.998], [-1.481, 1.885, -10.533], [-1.701, 5.448, -10.639], [0.458, 6.482, -10.142], [-3.099, 3.569, -10.026], [-0.187, 3.642, -9.927], [3.174, 5.486, -9.059], [1.325, 6.474, -8.387], [-3.237, 3.621, -8.083], [-0.07, 3.596, -8.001], [6.198, 5.553, -7.268], [-4.796, 2.693, -7.406], [-3.201, 5.476, -7.363], [-1.677, 2.662, -7.323], [0.033, 5.431, -7.297], [1.574, 2.849, -7.29], [3.109, 3.977, -7.622], [-1.972, 0.716, -7.498], [-6.408, 3.783, -8.238], [-1.565, 6.423, -7.387], [-4.738, 2.698, -5.482], [-3.19, 5.41, -5.38], [-1.598, 2.742, -5.401], [0.068, 5.418, -5.381], [0.011, 0.072, -5.348], [1.558, 2.723, -5.396], [3.172, 5.437, -5.321], [-6.272, 3.636, -4.832], [3.138, 3.608, -4.797], [-3.176, 3.619, -4.846], [-1.571, 6.354, -4.922], [-1.557, 0.941, -4.775], [-0.015, 3.625, -4.823], [1.59, 6.353, -4.818], [-6.291, 3.632, -2.846], [3.145, 3.632, -2.846], [-3.145, 3.632, -2.846], [-1.573, 6.356, -2.846], [-1.573, 0.908, -2.846], [0.0, 3.632, -2.846], [1.573, 6.356, -2.846], [-4.718, 2.724, -2.178], [-3.145, 5.448, -2.178], [-1.573, 2.724, -2.178], [0.0, 5.448, -2.178], [0.0, 0.0, -2.178], [1.573, 2.724, -2.178], [3.145, 5.448, -2.178], [-4.718, 2.724, -0.286], [-3.145, 5.448, -0.286], [-1.573, 2.724, -0.286], [0.0, 5.448, -0.286], [0.0, 0.0, -0.286], [1.573, 2.724, -0.286], [3.145, 5.448, -0.286], [-6.291, 3.632, 0.286], [3.145, 3.632, 0.286], [-3.145, 3.632, 0.286], [-1.573, 6.356, 0.286], [-1.573, 0.908, 0.286], [0.0, 3.632, 0.286], [1.573, 6.356, 0.286], [-6.291, 3.632, 2.252], [3.145, 3.632, 2.252], [-3.145, 3.632, 2.252], [-1.573, 6.356, 2.252], [-1.573, 0.908, 2.252], [0.0, 3.632, 2.252], [1.573, 6.356, 2.252], [-4.718, 2.724, 2.919], [-3.145, 5.448, 2.919], [-1.573, 2.724, 2.919], [0.0, 5.448, 2.919], [0.0, 0.0, 2.919], [1.573, 2.724, 2.919], [3.145, 5.448, 2.919], [-4.717, 2.718, 4.809], [-3.15, 5.45, 4.817], [-1.569, 2.718, 4.817], [0.005, 5.453, 4.817], [-0.005, 0.004, 4.81], [1.58, 2.728, 4.809], [3.147, 5.448, 4.819], [-6.29, 3.632, 5.383], [3.143, 3.63, 5.392], [-3.148, 3.627, 5.384], [-1.575, 6.361, 5.385], [-1.569, 0.906, 5.392], [0.006, 3.631, 5.384], [1.573, 6.359, 5.39], [-6.291, 3.633, 7.324], [-3.16, 3.623, 7.334], [0.017, 3.624, 7.334], [-1.574, 6.376, 7.334], [1.622, 6.33, 7.368], [-1.62, 0.88, 7.37], [3.145, 3.69, 7.37], [3.144, 5.449, 8.077], [-0.003, 5.455, 7.976], [-1.566, 2.725, 7.977], [-3.149, 5.443, 7.976], [-4.741, 2.718, 8.032], [0.005, 0.025, 8.034], [1.59, 2.709, 8.034], [-1.551, 2.754, 9.822], [-0.031, 5.452, 9.822], [-3.13, 5.418, 9.823], [-4.775, 2.687, 9.894], [0.001, 0.07, 9.898], [1.635, 2.694, 9.896], [-1.646, 6.377, 10.462], [-3.125, 3.558, 10.462], [0.055, 3.688, 10.466], [-6.289, 3.633, 10.736], [3.203, 3.229, 10.763], [-1.25, 1.16, 10.762], [1.197, 6.51, 10.761], [3.148, 5.452, 11.386], [-4.131, 4.292, 12.418], [-0.508, 6.865, 12.422], [-0.083, 2.45, 12.422], [-1.576, 4.538, 14.268], [2.271, 3.258, 14.416], [-0.806, 0.334, 14.421], [-4.606, 1.856, 14.418], [-6.29, 3.633, 16.291], [-2.328, 2.27, 16.272], [-3.167, 6.318, 16.275], [0.763, 5.024, 16.265], [-3.94, 4.062, 18.111], [0.016, 2.739, 18.079], [-0.798, 6.822, 18.095], [3.132, 5.447, 18.054], [-0.818, 0.468, 19.862], [-4.712, 1.781, 19.916], [2.348, 3.202, 19.888], [-1.564, 4.536, 19.893]]}, "structure_relaxed_in_r2scan": {"lattice_angstrom": [[6.291, 5.448, 0.0], [-7.864, 2.724, 0.0], [-5.739, -0.431, 34.696]], "species": ["Se", "Se", "Se", "Se", "La", "La", "La", "La", "N", "N", "N", "N", "Ga", "Ga", "Ga", "N", "N", "N", "N", "N", "N", "Ga", "Ga", "Ga", "Ga", "Al", "Al", "Al", "Al", "Al", "Al", "Al", "N", "N", "N", "N", "N", "N", "N", "Ga", "Ga", "Ga", "Ga", "Ga", "Ga", "Ga", "N", "N", "N", "N", "N", "N", "N", "Al", "Al", "Al", "Al", "Al", "Al", "Al", "N", "N", "N", "N", "N", "N", "N", "Ga", "Ga", "Ga", "Ga", "Ga", "Ga", "Ga", "N", "N", "N", "N", "N", "N", "N", "Al", "Al", "Al", "Al", "Al", "Al", "Al", "N", "N", "N", "N", "N", "N", "N", "Ga", "Ga", "Ga", "Ga", "Ga", "Ga", "Ga", "N", "N", "N", "N", "N", "N", "N", "Al", "Al", "Al", "Al", "Al", "Al", "N", "N", "N", "N", "N", "N", "N", "La", "La", "La", "La", "Se", "Se", "Se", "Se", "La", "La", "La", "La", "Se", "Se", "Se", "Se", "La", "La", "La", "La"], "cartesian_positions_angstrom": [[-0.544, 4.031, -13.065], [-3.601, 1.328, -12.982], [-4.411, 5.488, -12.894], [-7.707, 2.687, -12.844], [1.749, 4.596, -10.888], [-5.187, 3.082, -11.062], [-1.44, 1.926, -10.61], [-1.702, 5.466, -10.718], [0.441, 6.501, -10.122], [-3.09, 3.587, -10.034], [-0.136, 3.638, -9.934], [3.151, 5.493, -9.017], [1.323, 6.468, -8.404], [-3.229, 3.621, -8.118], [-0.058, 3.601, -8.024], [6.188, 5.553, -7.274], [-4.785, 2.693, -7.414], [-3.202, 5.487, -7.36], [-1.672, 2.669, -7.32], [0.013, 5.432, -7.297], [1.581, 2.862, -7.278], [3.109, 3.959, -7.674], [-1.961, 0.735, -7.526], [-6.404, 3.778, -8.262], [-1.562, 6.432, -7.469], [-4.735, 2.703, -5.502], [-3.178, 5.42, -5.388], [-1.597, 2.744, -5.407], [0.052, 5.421, -5.39], [0.01, 0.061, -5.361], [1.558, 2.722, -5.4], [3.171, 5.439, -5.292], [-6.272, 3.634, -4.828], [3.143, 3.609, -4.79], [-3.173, 3.626, -4.844], [-1.569, 6.358, -4.883], [-1.555, 0.941, -4.77], [-0.015, 3.624, -4.816], [1.584, 6.356, -4.822], [-6.291, 3.632, -2.846], [3.145, 3.632, -2.846], [-3.145, 3.632, -2.846], [-1.573, 6.356, -2.846], [-1.573, 0.908, -2.846], [0.0, 3.632, -2.846], [1.573, 6.356, -2.846], [-4.718, 2.724, -2.178], [-3.145, 5.448, -2.178], [-1.573, 2.724, -2.178], [0.0, 5.448, -2.178], [0.0, 0.0, -2.178], [1.573, 2.724, -2.178], [3.145, 5.448, -2.178], [-4.718, 2.724, -0.286], [-3.145, 5.448, -0.286], [-1.573, 2.724, -0.286], [0.0, 5.448, -0.286], [0.0, 0.0, -0.286], [1.573, 2.724, -0.286], [3.145, 5.448, -0.286], [-6.291, 3.632, 0.286], [3.145, 3.632, 0.286], [-3.145, 3.632, 0.286], [-1.573, 6.356, 0.286], [-1.573, 0.908, 0.286], [0.0, 3.632, 0.286], [1.573, 6.356, 0.286], [-6.291, 3.632, 2.252], [3.145, 3.632, 2.252], [-3.145, 3.632, 2.252], [-1.573, 6.356, 2.252], [-1.573, 0.908, 2.252], [0.0, 3.632, 2.252], [1.573, 6.356, 2.252], [-4.718, 2.724, 2.919], [-3.145, 5.448, 2.919], [-1.573, 2.724, 2.919], [0.0, 5.448, 2.919], [0.0, 0.0, 2.919], [1.573, 2.724, 2.919], [3.145, 5.448, 2.919], [-4.719, 2.719, 4.816], [-3.152, 5.448, 4.824], [-1.57, 2.719, 4.824], [0.002, 5.453, 4.824], [-0.005, 0.003, 4.816], [1.577, 2.727, 4.816], [3.145, 5.448, 4.832], [-6.291, 3.632, 5.376], [3.142, 3.626, 5.376], [-3.148, 3.627, 5.382], [-1.576, 6.361, 5.382], [-1.566, 0.908, 5.376], [0.005, 3.633, 5.382], [1.568, 6.362, 5.376], [-6.292, 3.632, 7.331], [-3.159, 3.62, 7.347], [0.016, 3.627, 7.348], [-1.577, 6.373, 7.348], [1.616, 6.332, 7.368], [-1.616, 0.882, 7.368], [3.144, 3.682, 7.368], [3.145, 5.448, 8.012], [-0.002, 5.456, 7.972], [-1.565, 2.721, 7.971], [-3.152, 5.442, 7.972], [-4.74, 2.717, 8.019], [0.004, 0.022, 8.02], [1.589, 2.708, 8.02], [-1.56, 2.746, 9.836], [-0.026, 5.448, 9.838], [-3.133, 5.426, 9.837], [-4.77, 2.681, 9.898], [-0.012, 0.064, 9.9], [1.632, 2.701, 9.9], [-1.64, 6.372, 10.443], [-3.127, 3.566, 10.441], [0.046, 3.682, 10.442], [-6.292, 3.631, 10.687], [3.193, 3.254, 10.757], [-1.273, 1.139, 10.755], [1.22, 6.503, 10.758], [3.144, 5.449, 11.493], [-4.132, 4.282, 12.424], [-0.525, 6.874, 12.433], [-0.078, 2.456, 12.43], [-1.586, 4.534, 14.238], [2.265, 3.274, 14.381], [-0.841, 0.321, 14.374], [-4.596, 1.848, 14.388], [-6.298, 3.633, 16.267], [-2.308, 2.271, 16.265], [-3.156, 6.32, 16.267], [0.763, 5.026, 16.263], [-3.94, 4.058, 18.08], [0.036, 2.738, 18.047], [-0.785, 6.824, 18.071], [3.142, 5.444, 18.028], [-0.805, 0.481, 19.809], [-4.692, 1.772, 19.862], [2.358, 3.205, 19.839], [-1.547, 4.527, 19.842]]}}, {"contact_face": "(111)", "contact_strains_percent": [-3.6, -3.6], "area_angstrom2": 60.0, "formula": "Al27Ga28La16N59Se12", "electron_barrier_eV": 2.51, "hole_barrier_eV": 1.67, "interface_energy_J_per_m2": 1.18, "rough_electron_barrier_at_the_opposite_face_eV": 0.67, "depth_of_the_deepest_atom_whose_bonding_differs_from_the_bulks_angstrom": 5.2, "k_mesh": [4, 4, 1], "largest_force_eV_per_angstrom": 0.103, "relaxation_settled": true, "thickest_mixed_layer_angstrom": 0.0, "contact_atoms": 28, "contact_atoms_over_3.6_angstrom_from_the_semiconductors": 18, "structure_from_the_learned_potential": {"lattice_angstrom": [[6.291, 5.448, 0.0], [-7.864, 2.724, 0.0], [-1.366, 1.012, 34.634]], "species": ["Se", "Se", "Se", "Se", "La", "La", "La", "La", "N", "N", "N", "Ga", "N", "Ga", "Ga", "N", "N", "N", "N", "N", "Ga", "N", "Ga", "Ga", "Ga", "Al", "Al", "Al", "Al", "Al", "Al", "Al", "N", "N", "N", "N", "N", "N", "N", "Ga", "Ga", "Ga", "Ga", "Ga", "Ga", "Ga", "N", "N", "N", "N", "N", "N", "N", "Al", "Al", "Al", "Al", "Al", "Al", "Al", "N", "N", "N", "N", "N", "N", "N", "Ga", "Ga", "Ga", "Ga", "Ga", "Ga", "Ga", "N", "N", "N", "N", "N", "N", "N", "Al", "Al", "Al", "Al", "Al", "Al", "Al", "N", "N", "N", "N", "N", "N", "N", "Ga", "Ga", "Ga", "Ga", "Ga", "Ga", "Ga", "N", "N", "N", "N", "N", "N", "N", "Al", "Al", "Al", "Al", "Al", "Al", "N", "N", "N", "N", "N", "N", "N", "La", "La", "La", "La", "Se", "Se", "Se", "Se", "La", "La", "La", "La", "Se", "Se", "Se", "Se", "La", "La", "La", "La"], "cartesian_positions_angstrom": [[-3.382, 3.519, -13.024], [-0.212, 6.304, -12.951], [0.557, 2.099, -12.887], [3.776, 4.917, -12.899], [1.348, 4.461, -10.947], [-5.69, 3.053, -10.46], [-2.452, 5.725, -10.746], [-2.148, 2.081, -10.576], [-0.815, 4.131, -10.178], [1.846, 6.548, -9.966], [-3.64, 3.896, -9.919], [-0.207, 3.821, -8.366], [1.615, 2.923, -8.922], [1.607, 6.452, -8.052], [-3.274, 3.717, -8.034], [-0.476, -0.34, -9.343], [-3.157, 5.534, -7.323], [-1.573, 2.678, -7.497], [-0.018, 5.531, -7.378], [-4.869, 2.836, -7.312], [-6.32, 4.246, -7.422], [3.162, 5.488, -7.293], [3.057, 3.67, -7.835], [-1.566, 6.69, -7.76], [-1.255, 0.695, -7.749], [-4.73, 2.724, -5.399], [-3.149, 5.455, -5.401], [-1.568, 2.737, -5.497], [0.008, 5.452, -5.446], [-0.004, 0.02, -5.351], [1.559, 2.692, -5.269], [3.136, 5.468, -5.384], [-6.288, 3.586, -4.735], [3.144, 3.643, -4.815], [-3.138, 3.632, -4.875], [-1.57, 6.35, -4.842], [-1.582, 0.94, -4.842], [-0.016, 3.643, -4.857], [1.566, 6.356, -4.84], [-6.291, 3.632, -2.846], [3.145, 3.632, -2.846], [-3.145, 3.632, -2.846], [-1.573, 6.356, -2.846], [-1.573, 0.908, -2.846], [0.0, 3.632, -2.846], [1.573, 6.356, -2.846], [-4.718, 2.724, -2.178], [-3.145, 5.448, -2.178], [-1.573, 2.724, -2.178], [0.0, 5.448, -2.178], [0.0, 0.0, -2.178], [1.573, 2.724, -2.178], [3.145, 5.448, -2.178], [-4.718, 2.724, -0.286], [-3.145, 5.448, -0.286], [-1.573, 2.724, -0.286], [0.0, 5.448, -0.286], [0.0, 0.0, -0.286], [1.573, 2.724, -0.286], [3.145, 5.448, -0.286], [-6.291, 3.632, 0.286], [3.145, 3.632, 0.286], [-3.145, 3.632, 0.286], [-1.573, 6.356, 0.286], [-1.573, 0.908, 0.286], [0.0, 3.632, 0.286], [1.573, 6.356, 0.286], [-6.291, 3.632, 2.252], [3.145, 3.632, 2.252], [-3.145, 3.632, 2.252], [-1.573, 6.356, 2.252], [-1.573, 0.908, 2.252], [0.0, 3.632, 2.252], [1.573, 6.356, 2.252], [-4.718, 2.724, 2.919], [-3.145, 5.448, 2.919], [-1.573, 2.724, 2.919], [0.0, 5.448, 2.919], [0.0, 0.0, 2.919], [1.573, 2.724, 2.919], [3.145, 5.448, 2.919], [-4.715, 2.719, 4.817], [-3.141, 5.453, 4.817], [-1.566, 2.728, 4.811], [0.001, 5.448, 4.821], [0.001, -0.006, 4.81], [1.568, 2.725, 4.817], [3.141, 5.452, 4.811], [-6.293, 3.628, 5.388], [3.144, 3.636, 5.388], [-3.141, 3.632, 5.387], [-1.575, 6.36, 5.387], [-1.572, 0.908, 5.384], [-0.002, 3.628, 5.388], [1.578, 6.356, 5.387], [-1.572, 0.909, 7.327], [-6.305, 3.624, 7.339], [-3.13, 3.625, 7.338], [3.145, 3.65, 7.339], [-1.525, 6.329, 7.363], [1.525, 6.33, 7.364], [0.0, 3.689, 7.365], [-0.001, 5.45, 8.052], [-3.147, 5.455, 7.986], [1.568, 2.72, 7.986], [-4.712, 2.724, 7.986], [6.27, 5.439, 8.029], [-1.554, 2.712, 8.03], [3.147, 5.473, 8.03], [-4.707, 2.747, 9.834], [-3.166, 5.448, 9.834], [1.587, 2.706, 9.835], [-1.622, 8.136, 9.89], [-1.515, 2.699, 9.892], [3.142, 5.513, 9.892], [-6.276, 3.568, 10.469], [-3.097, 3.678, 10.47], [3.083, 3.654, 10.467], [-1.572, 0.909, 10.697], [1.887, 6.588, 10.777], [0.044, 3.246, 10.778], [-1.927, 6.513, 10.776], [0.002, 5.453, 11.483], [0.559, 1.593, 12.412], [4.244, 4.167, 12.411], [-3.237, 2.422, 12.416], [-5.611, 2.272, 14.29], [1.623, 3.726, 14.287], [-2.304, 4.907, 14.292], [-1.576, 0.91, 14.492], [-1.567, 7.22, 16.255], [2.312, 5.914, 16.253], [-4.718, 4.542, 16.185], [-0.751, 3.209, 16.247], [0.806, 1.357, 18.036], [-3.14, 2.744, 18.025], [3.912, 4.07, 18.045], [-0.004, 5.441, 18.073], [-2.353, 4.982, 19.867], [1.552, 3.638, 19.881], [-5.494, 2.253, 19.842], [-1.574, 0.91, 19.845]]}, "structure_relaxed_in_r2scan": {"lattice_angstrom": [[6.291, 5.448, 0.0], [-7.864, 2.724, 0.0], [-1.37, 0.996, 34.634]], "species": ["Se", "Se", "Se", "Se", "La", "La", "La", "La", "N", "N", "N", "Ga", "N", "Ga", "Ga", "N", "N", "N", "N", "N", "Ga", "N", "Ga", "Ga", "Ga", "Al", "Al", "Al", "Al", "Al", "Al", "Al", "N", "N", "N", "N", "N", "N", "N", "Ga", "Ga", "Ga", "Ga", "Ga", "Ga", "Ga", "N", "N", "N", "N", "N", "N", "N", "Al", "Al", "Al", "Al", "Al", "Al", "Al", "N", "N", "N", "N", "N", "N", "N", "Ga", "Ga", "Ga", "Ga", "Ga", "Ga", "Ga", "N", "N", "N", "N", "N", "N", "N", "Al", "Al", "Al", "Al", "Al", "Al", "Al", "N", "N", "N", "N", "N", "N", "N", "Ga", "Ga", "Ga", "Ga", "Ga", "Ga", "Ga", "N", "N", "N", "N", "N", "N", "N", "Al", "Al", "Al", "Al", "Al", "Al", "N", "N", "N", "N", "N", "N", "N", "La", "La", "La", "La", "Se", "Se", "Se", "Se", "La", "La", "La", "La", "Se", "Se", "Se", "Se", "La", "La", "La", "La"], "cartesian_positions_angstrom": [[-3.414, 3.539, -13.023], [-0.237, 6.328, -12.953], [0.528, 2.1, -12.88], [3.765, 4.938, -12.895], [1.315, 4.485, -10.986], [-5.705, 3.066, -10.456], [-2.457, 5.728, -10.76], [-2.176, 2.096, -10.605], [-0.83, 4.143, -10.158], [1.843, 6.545, -9.958], [-3.636, 3.892, -9.912], [-0.197, 3.809, -8.38], [1.647, 2.948, -8.968], [1.614, 6.452, -8.061], [-3.273, 3.705, -8.044], [-0.468, -0.374, -9.307], [-3.156, 5.512, -7.31], [-1.58, 2.673, -7.489], [-0.016, 5.53, -7.37], [-4.872, 2.845, -7.314], [-6.346, 4.278, -7.484], [3.174, 5.488, -7.283], [3.03, 3.655, -7.796], [-1.587, 6.635, -7.76], [-1.226, 0.68, -7.751], [-4.735, 2.729, -5.415], [-3.15, 5.448, -5.4], [-1.564, 2.734, -5.501], [0.013, 5.45, -5.447], [-0.012, 0.005, -5.338], [1.574, 2.706, -5.287], [3.139, 5.47, -5.387], [-6.294, 3.599, -4.749], [3.154, 3.648, -4.796], [-3.139, 3.627, -4.86], [-1.568, 6.344, -4.819], [-1.579, 0.938, -4.822], [-0.008, 3.64, -4.847], [1.566, 6.363, -4.831], [-6.291, 3.632, -2.846], [3.145, 3.632, -2.846], [-3.145, 3.632, -2.846], [-1.573, 6.356, -2.846], [-1.573, 0.908, -2.846], [0.0, 3.632, -2.846], [1.573, 6.356, -2.846], [-4.718, 2.724, -2.178], [-3.145, 5.448, -2.178], [-1.573, 2.724, -2.178], [0.0, 5.448, -2.178], [0.0, 0.0, -2.178], [1.573, 2.724, -2.178], [3.145, 5.448, -2.178], [-4.718, 2.724, -0.286], [-3.145, 5.448, -0.286], [-1.573, 2.724, -0.286], [0.0, 5.448, -0.286], [0.0, 0.0, -0.286], [1.573, 2.724, -0.286], [3.145, 5.448, -0.286], [-6.291, 3.632, 0.286], [3.145, 3.632, 0.286], [-3.145, 3.632, 0.286], [-1.573, 6.356, 0.286], [-1.573, 0.908, 0.286], [0.0, 3.632, 0.286], [1.573, 6.356, 0.286], [-6.291, 3.632, 2.252], [3.145, 3.632, 2.252], [-3.145, 3.632, 2.252], [-1.573, 6.356, 2.252], [-1.573, 0.908, 2.252], [0.0, 3.632, 2.252], [1.573, 6.356, 2.252], [-4.718, 2.724, 2.919], [-3.145, 5.448, 2.919], [-1.573, 2.724, 2.919], [0.0, 5.448, 2.919], [0.0, 0.0, 2.919], [1.573, 2.724, 2.919], [3.145, 5.448, 2.919], [-4.714, 2.72, 4.822], [-3.142, 5.453, 4.822], [-1.567, 2.727, 4.816], [0.001, 5.448, 4.83], [0.001, -0.005, 4.816], [1.568, 2.724, 4.822], [3.142, 5.451, 4.816], [-6.292, 3.628, 5.386], [3.143, 3.636, 5.386], [-3.14, 3.633, 5.386], [-1.576, 6.362, 5.376], [-1.572, 0.909, 5.38], [-0.001, 3.626, 5.376], [1.58, 6.358, 5.376], [-1.571, 0.909, 7.333], [-6.301, 3.622, 7.35], [-3.128, 3.628, 7.35], [3.144, 3.649, 7.35], [-1.527, 6.331, 7.365], [1.53, 6.332, 7.365], [0.002, 3.684, 7.365], [0.002, 5.449, 8.008], [-3.143, 5.457, 7.981], [1.567, 2.721, 7.982], [-4.709, 2.72, 7.983], [6.272, 5.439, 8.018], [-1.552, 2.713, 8.019], [3.148, 5.471, 8.018], [-4.71, 2.744, 9.848], [-3.161, 5.444, 9.846], [1.589, 2.711, 9.847], [-1.618, 8.134, 9.893], [-1.513, 2.704, 9.894], [3.137, 5.51, 9.893], [-6.275, 3.575, 10.45], [-3.1, 3.674, 10.451], [3.092, 3.651, 10.448], [-1.57, 0.909, 10.66], [1.881, 6.576, 10.775], [0.04, 3.26, 10.776], [-1.911, 6.512, 10.773], [0.002, 5.45, 11.554], [0.561, 1.588, 12.418], [4.244, 4.172, 12.415], [-3.222, 2.414, 12.418], [-5.603, 2.267, 14.261], [1.632, 3.73, 14.255], [-2.278, 4.912, 14.246], [-1.564, 0.908, 14.487], [-1.567, 7.213, 16.269], [2.301, 5.91, 16.267], [-4.71, 4.541, 16.183], [-0.756, 3.222, 16.259], [0.8, 1.367, 18.021], [-3.157, 2.742, 18.012], [3.897, 4.067, 18.034], [-0.017, 5.445, 18.075], [-2.369, 4.985, 19.827], [1.533, 3.649, 19.84], [-5.506, 2.258, 19.801], [-1.591, 0.916, 19.802]]}}], "notes_on_the_results": {"notes": ["the search could add or remove atoms at the chemical potentials given, as if from a reservoir, and the interface energy includes what that gained; had the two crystals been their only source, with pure elements left over or the alloy's proportions shifted, the same cells would give 2.67 J/m², or less if those elements reacted in turn"]}, "run_times": ["structure search with the learned potential PET-MAD, 2 runs (142 atoms): 654 to 939 s each on 16 vCPUs (AMD EPYC, Intel Xeon).", "r²SCAN relaxation in our DFT code, 2 runs (142 atoms): 169 to 232 s each on 16 vCPUs (Intel Xeon).", "r²SCAN single point in our DFT code (142 atoms): 511 s on 16 vCPUs (Intel Xeon).", "r²SCAN single point in our DFT code (142 atoms): 213 s on 16 vCPUs (Intel Xeon)."]}